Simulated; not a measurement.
{"formula": "Y3Pd7Ge4", "space_group": "C2/m", "property": "plasma frequency and Fermi velocity", "method": {"name": "r²SCAN", "program": "The DFT code and BoltzTraP2 26.3.1", "known_error": "In our tests on 28 metals, its plasma frequencies missed the measured ones by 13% in the median and were mostly too high, most of all in the magnets Fe and FeSn, at 1.7 and 2.6 times the measured."}, "notes": ["BoltzTraP2 interpolated the bands from 1789 irreducible k-points. The sums over the Fermi surface are at 300 K, without spin–orbit coupling. The plasma frequency is Drude's, unscreened. All electrons are taken to have one mean free path λ, which isn't calculated. Correlations that make electrons heavier are left out."], "values": {"plasma_frequency_eV": 2.8, "rms_fermi_velocity_1e5_m_per_s": 3.27, "resistivity_times_mean_free_path_1e-16_ohm_m2": 22.5, "lowest_plasma_frequency_eV": 2.53, "highest_plasma_frequency_eV": 3.14, "resistivity_times_mean_free_path_along_best_axis_1e-16_ohm_m2": 17.2, "resistivity_times_mean_free_path_along_worst_axis_1e-16_ohm_m2": 28.8}, "structure": {"cell": {"a": 15.668, "b": 4.076, "c": 9.527, "beta": 125.34}, "sites": [["Y", "2a", 0, 0, 0], ["Y", "4i", 0.3255, 0, 0.3288], ["Pd", "2c", 0, 0, 0.5], ["Pd", "4i", 0.1693, 0, 0.4251], ["Pd", "4i", 0.3066, 0, 0.9679], ["Pd", "4i", 0.4897, 0, 0.7168], ["Ge", "4i", 0.109, 0, 0.8259], ["Ge", "4i", 0.3355, 0, 0.7343]], "relaxed_in": "r²SCAN", "starting_structure": "a calculated one from the Alexandria database"}, "ground_state": {"method": "r²SCAN", "program": "dft", "energy_above_hull_meV_per_atom": 3, "magnetic_order": "none"}, "notes_on_the_results": {"notes": ["The plasma frequency is 3.14 eV along b, 2.68 at 11° from [10−1] and 2.53 at 21° from [101], with a root mean square of 2.80. On their own k-mesh, these sums have 0.50 states per eV and atom at the Fermi level.", "The resistivity times λ is 17.2 × 10⁻¹⁶ Ω m² along b, 24.6 at 10° from c and 28.8 at 10° from the normal to the bc plane, with a harmonic mean of 22.5."]}, "run_times": {"this_property": ["r²SCAN single point with band energies, 8 runs (14 atoms, 200 k-points): from 19 s (bands at 85 k-points) to 63 s (bands at 894 k-points) on 16 vCPUs (AMD EPYC), summing to 4.9 min.", "BoltzTraP2, band interpolation and Boltzmann transport, 4 runs (14 atoms, 7 bands): from 4 s (85 irreducible k-points) to 21 s (1,789 irreducible k-points) on 4 vCPUs (AMD EPYC), summing to 34 s.", "Together these used 80 vCPU-minutes."]}}